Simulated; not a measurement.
{"formula": "PaZrCo2", "space_group": "Amm2", "property": "plasma frequency and Fermi velocity", "method": {"name": "r²SCAN", "program": "The DFT code and BoltzTraP2 26.3.1", "known_error": "In our tests on 28 metals, its plasma frequencies missed the measured ones by 13% in the median and were mostly too high, most of all in the magnets Fe and FeSn, at 1.7 and 2.6 times the measured."}, "notes": ["BoltzTraP2 interpolated the bands from 1088 irreducible k-points. The sums over the Fermi surface are at 300 K, without spin–orbit coupling. The plasma frequency is Drude's, unscreened. All electrons are taken to have one mean free path λ, which isn't calculated. Correlations that make electrons heavier are left out.", "In reality an actinide's 5f bands are much changed by spin–orbit coupling and by correlation, which are left out, so these figures are only a rough guide wherever those bands reach the Fermi level.", "These are the figures of the magnetic order that is given, and can change much with that order.", "The remaining notes are on the crystal's structure and ground state.", "Few compounds of Pa have been made, so a missing competing phase is likelier than usual.", "r²SCAN puts the magnetic metals Cr, Fe and Co too low in energy beside many of their compounds, so one that has been made can seem unstable, most of all where that element is among its competing phases.", "DFT can miss strong correlation in the 5f bands of protactinium, so the real states at the Fermi level may be quite different."], "caution": "The crystal's structure or ground state is in some doubt; see the notes after the results.", "structure": {"cell": {"a": 3.977, "b": 3.402, "c": 10.124}, "sites": [["Pa", "2a", 0, 0, 0], ["Zr", "2b", 0.5, 0, 0.2736], ["Co", "2a", 0, 0, 0.7199], ["Co", "2b", 0.5, 0, 0.5387]], "relaxed_in": "r²SCAN", "starting_structure": "a calculated one from the Alexandria database"}, "values": {"plasma_frequency_eV": 3.29, "rms_fermi_velocity_1e5_m_per_s": 3.11, "resistivity_times_mean_free_path_1e-16_ohm_m2": 15.5, "lowest_plasma_frequency_eV": 2.88, "highest_plasma_frequency_eV": 3.79, "resistivity_times_mean_free_path_along_best_axis_1e-16_ohm_m2": 12.5, "resistivity_times_mean_free_path_along_worst_axis_1e-16_ohm_m2": 18.9}, "ground_state": {"method": "r²SCAN", "program": "dft", "energy_above_hull_meV_per_atom": 1, "magnetic_order": "antiferromagnetic", "kind_of_order_is_decided_in_this_method": false}, "notes_on_the_results": {"notes": ["The plasma frequency is 3.79 eV along b, 3.14 along c and 2.88 along a, with a root mean square of 3.29. On their own k-mesh, these sums have 0.73 states per eV and atom at the Fermi level.", "The resistivity times λ is 12.5 × 10⁻¹⁶ Ω m² along b, 16.4 along c and 18.9 along a, with a harmonic mean of 15.5.", "The remaining notes are on the crystal's structure and ground state.", "The magnetic order is undecided, since the lowest states are too close to rank with confidence. DFT often gives a metal weak moments that the real one lacks, so this one's may not be real."]}, "run_times": {"this_property": ["r²SCAN single point with band energies, 6 runs (8 atoms, 1,680 k-points, spin-polarised): from 40 s (bands at 158 k-points) to 54 s (bands at 320 k-points) on 16 vCPUs (AMD EPYC), summing to 4.8 min.", "BoltzTraP2, band interpolation and Boltzmann transport, 3 runs (8 atoms, 10 bands): from 5 s (158 irreducible k-points) to 13 s (1,088 irreducible k-points) on 4 vCPUs (AMD EPYC), summing to 24 s.", "Together these used 79 vCPU-minutes."]}}